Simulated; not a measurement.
{"formula": "Ti5Si4", "space_group": "Pnma", "property": "a calculation that gave no result", "of": {"calculation": "a search for hops in a learned potential", "settings": {"ion": "Ti", "by": "vacancy"}}, "method": {"name": "a search for hops in a learned potential, for the crystal as relaxed in r²SCAN", "program": "UPET 0.3.1, and the DFT code"}, "structure": {"cell": {"a": 6.488, "b": 12.638, "c": 6.62}, "sites": [["Ti", "4c", 0.1643, 0.25, 0.0039], ["Ti", "8d", 0.0019, 0.0958, 0.6768], ["Ti", "8d", 0.1594, 0.6261, 0.8271], ["Si", "4c", 0.0397, 0.25, 0.3926], ["Si", "4c", 0.2997, 0.25, 0.6426], ["Si", "8d", 0.1743, 0.0381, 0.0339]], "relaxed_in": "r²SCAN", "starting_structure": "a calculated one from the Materials Cloud three-dimensional crystals database, as copied in the data set Massive Atomic Diversity"}, "ground_state": {"method": "r²SCAN", "program": "dft", "energy_above_hull_meV_per_atom": 0, "magnetic_order": "none"}, "notes_on_the_results": {"notes": ["No barrier is given for Ti by vacancies, since the lowest path that was found between Ti's own sites needs a hop of 3.21 Å, while Si's lie 2.48 Å from them, so that a cycle of jumps through those, which isn't tried, may be lower. So DFT had no sound path to calculate. The search ran in the learned potential PET-MAD, in a supercell of 72 atoms that repeats every 9.3 Å, with the crystal's lattice held. The vacancy and its saddles were then relaxed again in a cell of 288 atoms (18.1 Å), whose energies are given. The vacancy is lowest at Ti3. It is 0.22 eV higher at Ti1 and 0.93 eV higher at Ti2. Energies are counted from the vacancy's lowest form. The vacancy's lowest hops are one from Ti3 to Ti1, of 2.85 Å, with its saddle at 2.24 eV; one from Ti3 to Ti2, of 3.15 Å, at 2.79 eV; one from Ti3 to Ti2, of 3.21 Å, at 2.80 eV; one from Ti3 to Ti1, of 2.89 Å, at 3.23 eV; one from Ti1 to Ti2, of 3.10 Å along ⟨112⟩, at 3.31 eV. Of 15 candidate hops, 8 were followed to a saddle. As the potential relaxes them, without DFT, the hops that it followed to a saddle cross the crystal in the bc plane at 2.80 eV, which fails a check and may be far off. That figure doesn't count as a value. Every barrier, place, length and energy here, but the perfect crystal's, comes from structures that the learned potential relaxed and DFT didn't. Within one search, any second potential only recalculates the energies, with no atom moved, and its figures aren't given here."]}, "run_times": {"this_calculation": ["The learned potential PET-MAD, relaxations and nudged elastic bands for a vacancy's hops (71 atoms, at least 8 paths, minima and saddles relaxed again with 287 atoms): 7.3 min on 16 vCPUs (AMD EPYC)."]}}